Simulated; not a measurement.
{"formula": "SrGe2O5", "space_group": "Cmce", "property": "dielectric response", "method": {"name": "r²SCAN perturbation theory, at 0 K", "program": "dft", "known_error": "In our tests against measurements, in r²SCAN, electronic permittivities of main-group and closed-shell compounds were typically 4% too high (65 crystals), and static ones under 20 were 4% off (85, mostly measured at room temperature)."}, "notes": ["The indices and the reflectance, at normal incidence, hold well below the gap and above the vibrations, and the polarisability is by Clausius and Mossotti's relation. A single permittivity is a mean over directions, and the single index and the reflectance follow from the mean electronic permittivity. The principal indices are listed lowest first, and the birefringence is their spread.", "Tensors have x along a and y in the plane of a and b, and a Born tensor is that of the atom at its site's listed position, with a row for each direction of the field. An element's sites are numbered in the structure's order.", "The listed frequencies are harmonic, at Γ and transverse, with each degenerate set given once. Stability away from Γ wasn't calculated.", "The remaining notes are on the crystal's structure and ground state.", "The gap in r²SCAN is typically 20 to 30% too narrow, by our tests."], "structure": {"cell": {"a": 5.463, "b": 9.726, "c": 13.768}, "sites": [["Sr", "8f", 0, 0.162, 0.0833], ["Ge", "8f", 0, 0.0052, 0.6365], ["Ge", "8f", 0, 0.1735, 0.8214], ["O", "8e", 0.25, 0.2501, 0.25], ["O", "8f", 0, 0.0046, 0.7623], ["O", "8f", 0, 0.1672, 0.4059], ["O", "16g", 0.2419, 0.0935, 0.9126]], "relaxed_in": "r²SCAN", "starting_structure": "a calculated one from the Open Quantum Materials Database"}, "values": {"static_permittivity": 15.8, "electronic_permittivity": 3.62, "ionic_permittivity": 12.1, "refractive_index": 1.9, "principal_refractive_indices": [1.856, 1.92, 1.933], "birefringence": 0.076, "reflectance_below_the_gap": 0.097, "electronic_polarisability_Å3_per_formula_unit": 10.2, "static_permittivity_tensor": [[17.0, 0, 0], [0, 13.0, 0], [0, 0, 17.2]], "electronic_permittivity_tensor": [[3.73, 0, 0], [0, 3.69, 0], [0, 0, 3.45]], "born_charges_e": [{"site": "Sr", "mean": 2.67, "tensor": [[2.57, 0, 0], [0, 2.62, 0.03], [0, -0.01, 2.83]]}, {"site": "Ge1", "mean": 3.3, "tensor": [[3.47, 0, 0], [0, 3.53, 0.23], [0, -0.03, 2.89]]}, {"site": "Ge2", "mean": 3.94, "tensor": [[4.48, 0, 0], [0, 4.02, 0.14], [0, 0.11, 3.33]]}, {"site": "O1", "mean": -1.96, "tensor": [[-2.43, 0, 0.44], [0, -1.62, 0], [0.38, 0, -1.81]]}, {"site": "O2", "mean": -1.77, "tensor": [[-1.44, 0, 0], [0, -1.83, -0.24], [0, -0.24, -2.06]]}, {"site": "O3", "mean": -2.06, "tensor": [[-1.68, 0, 0], [0, -2.91, 0.14], [0, 0.14, -1.61]]}, {"site": "O4", "mean": -2.06, "tensor": [[-2.49, 0.5, -0.01], [0.46, -1.9, 0.06], [-0.06, 0.03, -1.79]]}], "infrared_active_frequencies_cm-1": [77, 92, 95, 122, 134, 135, 144, 185, 203, 241, 247, 253, 259, 286, 295, 304, 335, 344, 400, 442, 457, 460, 473, 491, 556, 560, 613, 619, 648, 653, 662, 738, 759, 783, 809, 853], "permittivity_that_each_adds": [0.15, 0.74, 3.49, 0.2, 1.28, 0.05, 1.06, 0.12, 0.45, 0.02, 0.0, 0.0, 1.11, 0.21, 0.06, 0.09, 0.57, 0.62, 0.26, 0.0, 0.12, 0.01, 0.42, 0.3, 0.01, 0.02, 0.04, 0.14, 0.0, 0.23, 0.24, 0.0, 0.0, 0.0, 0.01, 0.09], "other_optical_frequencies_cm-1": [47, 51, 59, 83, 96, 101, 101, 106, 117, 139, 140, 146, 156, 169, 177, 184, 189, 203, 246, 248, 251, 251, 277, 294, 295, 295, 313, 325, 336, 357, 357, 373, 406, 409, 411, 411, 423, 439, 452, 489, 521, 523, 551, 570, 590, 617, 619, 625, 625, 647, 651, 661, 742, 760, 786, 811, 897], "highest_polar_longitudinal_frequency_cm-1": 897}, "ground_state": {"method": "r²SCAN", "program": "dft", "energy_above_hull_meV_per_atom": 19, "magnetic_order": "none"}, "notes_on_the_results": {"notes": ["Of the 12.1 that the ions add to the mean permittivity, 3.49 comes from the vibration at 95 cm⁻¹ (kinetic energy 70% Sr, 15% O and 14% Ge), 1.28 from that at 134 cm⁻¹ (78% Sr, 12% O and 11% Ge) and 1.11 from that at 259 cm⁻¹ (70% O and 30% Ge). The lowest vibration that adds 0.1 or more is at 77 cm⁻¹ (52% Sr, 34% Ge and 14% O), and adds 0.15. The polar vibrations' mean frequency, weighted by what each adds and taken over inverse squares, is 133 cm⁻¹.", "The lowest optical vibration's kinetic energy is 53% Ge, 26% O and 21% Sr, and the highest one's 86% O and 14% Ge.", "The structure's symmetry forbids piezoelectricity.", "The remaining notes are on the crystal's structure and ground state.", "Another structure of this formula, one built by analogy in space group P-1, lies 9 meV per atom below the crystal."]}, "run_times": {"this_property": ["r²SCAN DFPT Γ-point phonons, permittivity and Born charges with their ground state (32 atoms, 50 k-points, further k-points of its own for the field's response): 2.7 min on 16 vCPUs (AMD EPYC)."]}}